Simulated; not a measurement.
{"formula": "NiInF6", "space_group": "P-1", "property": "effective masses", "method": {"name": "r²SCAN+U without spin–orbit coupling or phonons, as the bare bands' conductivity masses, averaged over each edge's carriers at 300 K", "program": "The DFT code and BoltzTraP2 26.3.1"}, "notes": ["A carrier's mass is the harmonic mean over directions.", "The distance to the next band is the least at one k-point, among the states within 0.1 eV of the edge.", "A density-of-states mass is that of one band with both spins which would hold as many carriers.", "Spin–orbit coupling on its heavy atoms can change the masses markedly.", "The moments are held in their order, which a real crystal may have lost at 300 K. Another order, even of nearly the same energy, can halve or double a heavy mass.", "Values are capped at 50 mₑ. A heavier mass is only rough, and the interpolation's noise can make it far too light.", "These masses can depend strongly on the U, and with the same U two codes differed by a quarter in one of our tests. Real carriers in such a crystal may hop as small polarons, which are left out.", "Coordinates of k are in the reciprocal axes of the conventional cell.", "The remaining notes are on the crystal's structure and ground state.", "In our tests on five chlorides and bromides, the gap in r²SCAN with a U was up to 1.5 eV too narrow. We have tested no fluoride, whose gap may be several eV too narrow.", "r²SCAN+U can choose the wrong magnetic order, or give one to a crystal that really has none.", "With a U, an order of the d orbitals can distort a crystal far more than it really does."], "caution": "Some of these results are doubtful; see the notes after them.", "structure": {"cell": {"a": 4.911, "b": 4.969, "c": 5.35, "alpha": 64.76, "beta": 62.79, "gamma": 62.14}, "sites": [["Ni", "1a", 0, 0, 0], ["In", "1h", 0.5, 0.5, 0.5], ["F", "2i", 0.0807, 0.7732, 0.7678], ["F", "2i", 0.2385, 0.6139, 0.2445], ["F", "2i", 0.372, 0.0893, 0.765]], "relaxed_in": "r²SCAN+U (U = 2.4 eV on Ni)", "starting_structure": "a calculated one, made by putting other elements into a structure from the Materials Project or the Crystallography Open Database and relaxing it with the learned potential PET-OMat"}, "values": {"electron_mass_mₑ": 7.0, "electron_masses_by_direction_mₑ": {"at 2° from [10−1]": 3.2, "at 12° from [111]": 9.9, "at 24° from [1−11]": "over 50"}, "electron_density_of_states_mass_mₑ": 7.3, "effective_density_of_conduction_states_at_300_K_per_cm3": 5e+20, "conduction_bottom_at": "zone-boundary point k = (0.5, 0, 0)", "distance_to_the_next_conduction_band_of_its_spin_eV": 4.82, "distance_to_the_conduction_bottom_of_the_other_spin_eV": 1.5, "hole_mass_mₑ": 2.4, "hole_masses_by_direction_mₑ": {"at 6° from [1−11]": 1.2, "at 8° from [1−1−1]": 3.9, "at 16° from [11−1]": 5.9}, "hole_density_of_states_mass_mₑ": 1.8, "effective_density_of_valence_states_at_300_K_per_cm3": 6e+19, "valence_top_at": "Γ", "distance_to_the_next_valence_band_of_its_spin_eV": 0.95, "distance_to_the_valence_top_of_the_other_spin_eV": 0.65}, "ground_state": {"method": "r²SCAN+U", "program": "dft", "energy_above_hull_meV_per_atom": 23, "magnetic_order": "ferromagnetic", "kind_of_order_is_decided_in_this_method": false}, "notes_on_the_results": {"notes": ["Electrons, whose edge lies at the zone-boundary point k = (0.5, 0, 0): 3.20 mₑ at 2° from [10−1], 9.95 at 12° from [111] and 68 at 24° from [1−11], with a harmonic mean of 7.01. Their density-of-states mass, that of one band with both spins which would hold as many carriers as all their valleys do, is 7.34 mₑ. At the edge's own wavevector, the next band of its spin lies 5.61 eV higher. Among the states within 0.1 eV of the edge, that vertical distance falls to about 4.82 eV. The other spin's edge lies about 1.50 eV higher.", "HSE06 puts the conduction bottom near k = (0.2, 0.45, −0.25), so the electrons' masses may differ from these.", "The gap of these bands, 1.04 eV, is well under HSE06's, 2.87, but HSE06 can overstate the gaps of such compounds, so either may be the nearer.", "The remaining notes are on the crystal's structure and ground state.", "The crystal's relaxation began in space group R-3 with 8 atoms in the primitive cell, and didn't keep that symmetry.", "The magnetic order is undecided, since the lowest states are too close to rank with confidence.", "The gap depends on the order: in r²SCAN+U and on the same k-points, another state, with opposed spins and no net moment, has a gap that is 0.15 eV wider."], "on_the_method": {"known_error": "We have no test on magnets or on bands as narrow as its electrons', whose masses depend strongly on the functional and the U, and whose real carriers often hop as small polarons."}}, "run_times": {"this_property": ["r²SCAN+U single point with band energies, 5 runs (8 atoms, 448 k-points, spin-polarised): from 19 s (bands at 304 k-points) to 25 s (bands at 290 k-points) on 16 vCPUs (AMD EPYC), summing to 1.8 min.", "BoltzTraP2, band interpolation and Boltzmann transport (8 atoms, 2 bands, 820 irreducible k-points): 24 s on 4 vCPUs (AMD EPYC).", "Together these used 30 vCPU-minutes."]}}